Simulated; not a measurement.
{"formula": "CaIn2Ge2", "space_group": "P-3m1", "property": "electric field gradients and quadrupole couplings", "method": {"name": "r²SCAN", "program": "dft", "known_error": "In our tests on 74 crystals, 83 quadrupole couplings of various elements lay typically 10% from the measured ones, and within 25% four times in five, though small ones can be far off."}, "notes": ["The gradients are for atoms at rest. Vzz is the tensor's principal value of largest size. A coupling is the size of eQVzz/h, for the isotope's tabulated quadrupole moment Q (Stone, IAEA, INDC(NDS)-0833, 2021).", "Spin–orbit coupling is left out, which can move the gradients at and beside In. In our tests it moved some heavy elements' by next to nothing, and Bi's in Bi₂Se₃ by over half."], "caution": "Some of these results are doubtful; see the notes after them.", "structure": {"cell": {"a": 4.441, "c": 7.338}, "sites": [["Ca", "1a", 0, 0, 0], ["In", "2d", "1/3", "2/3", 0.3598], ["Ge", "2d", "1/3", "2/3", 0.7607]], "relaxed_in": "r²SCAN", "starting_structure": "a calculated one from the Alexandria database"}, "values": {"sites": {"Ca": {"Vzz_1e21_V_per_m2": 0.54, "asymmetry": 0.0, "isotope": "43Ca", "quadrupole_coupling_size_MHz": 0.535, "highest_NQR_line_MHz": 0.115}, "In": {"Vzz_1e21_V_per_m2": 4.74, "asymmetry": 0.0, "Vzz_axis": "along c (towards a neighbouring Ge)", "isotope": "115In", "quadrupole_coupling_size_MHz": 88.5, "highest_NQR_line_MHz": 14.8}, "Ge": {"Vzz_1e21_V_per_m2": 0.57, "asymmetry": 0.0, "isotope": "73Ge", "quadrupole_coupling_size_MHz": 2.72, "highest_NQR_line_MHz": 0.454}}}, "ground_state": {"method": "r²SCAN", "program": "dft", "energy_above_hull_meV_per_atom": 0, "magnetic_order": "none"}, "notes_on_the_results": {"notes": ["By Löwdin's projections, In's p orbital along the axis of Vzz holds 0.60 electrons, and the two across it 0.61 each on average. These counts move charge from anions to cations, so they compare only between sites with like neighbours, and to about 0.03 electron. In our tests an imbalance of under 0.2 electron followed the gradient poorly.", "At Ca and Ge, a coarser mesh of k-points may change the gradient by up to a quarter, or by 0.04 × 10²¹ V/m² where it is small."]}, "run_times": {"this_property": ["r²SCAN single point with electric field gradients (5 atoms, 3,600 k-points): 11 s on 16 vCPUs (AMD EPYC).", "r²SCAN single point with electric field gradients (5 atoms, 1,764 k-points): 14 s on 4 vCPUs (AMD EPYC).", "r²SCAN single point (5 atoms, 847 k-points): 12 s on 4 vCPUs (AMD EPYC).", "Together these used 4.7 vCPU-minutes."]}}